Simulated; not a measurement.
{"formula": "NpPN", "space_group": "Cmcm", "property": "electric field gradients and quadrupole couplings", "method": {"name": "r²SCAN", "program": "dft", "known_error": "In our tests on 74 crystals, none a known magnet or with a U, 83 quadrupole couplings lay typically 10% from the measured ones, but small ones can be far off, and in four salts with nearly degenerate d orbitals Fe's Mössbauer splittings were mostly 1.6 to 3 times too large."}, "notes": ["The gradients are for atoms at rest. Vzz is the tensor's principal value of largest size. A coupling is the size of eQVzz/h, for the isotope's tabulated quadrupole moment Q (Stone, IAEA, INDC(NDS)-0833, 2021).", "Spin–orbit coupling is left out, which can move the gradients at and beside Np. In our tests it moved some heavy elements' by next to nothing, and Bi's in Bi₂Se₃ by over half.", "The gradients are those of the magnetic state, whose order, uneven filling of the orbitals or slight distortion can give a site a gradient or an asymmetry that the structure's symmetry forbids. Where it makes a site's atoms differ, the largest is given. An NQR line leaves out the hyperfine field of that order, which would split it.", "The remaining notes are on the crystal's structure and ground state.", "A partly filled 5f shell has several states in r²SCAN, and a calculation can end in one that is up to 0.1 eV per atom above the lowest, with another gap and another ranking of the magnetic orders. In our tests, r²SCAN's volumes for metals with moments on uranium, plutonium or americium ran from 6% too small to 15% too large.", "The ground state's moments on neptunium are the spins alone, without the orbital moments that spin–orbit coupling brings. The real moments on neptunium, and their order, may be quite different, and in many such metals they vanish.", "DFT can miss strong correlation in the 5f bands of neptunium, so the real states at the Fermi level may be quite different.", "r²SCAN can give a metal moments that are too large, or that the real one lacks, and can choose the wrong order."], "caution": "Some of these results are doubtful; see the notes after them.", "values": {"sites": {"Np": {"Vzz_1e21_V_per_m2": null}, "P": {"Vzz_1e21_V_per_m2": 8.35, "asymmetry": 0.28}, "N": {"Vzz_1e21_V_per_m2": -0.29, "asymmetry": 0.74, "Vzz_axis": "along a", "isotope": "14N", "quadrupole_coupling_size_MHz": 0.144, "highest_NQR_line_MHz": 0.135}}}, "structure": {"cell": {"a": 3.849, "b": 12.879, "c": 3.864}, "sites": [["Np", "4c", 0, 0.1592, 0.25], ["P", "4c", 0, 0.4571, 0.25], ["N", "4c", 0, 0.7472, 0.25]], "relaxed_in": "r²SCAN", "starting_structure": "a calculated one from the Alexandria database"}, "ground_state": {"method": "r²SCAN", "program": "dft", "energy_above_hull_meV_per_atom": 123, "magnetic_order": "antiferromagnetic"}, "notes_on_the_results": {"notes": ["In 10²¹ V/m², Vzz comes out as +19.9 (asymmetry 0.46) at Np. That isn't given as a value, since the f shell may be partly filled, and this calculation can't be relied on for which of its orbitals are filled.", "By Löwdin's projections, N's p orbital along the axis of Vzz holds 1.30 electrons, and the two across it 1.30 each on average. These counts move charge from anions to cations, so they compare only between sites with like neighbours, and to about 0.03 electron. In our tests an imbalance of under 0.2 electron followed the gradient poorly.", "At P, a coarser mesh of k-points may change the gradient by up to a quarter, or by 0.04 × 10²¹ V/m² where it is small.", "The remaining notes are on the crystal's structure and ground state.", "Against the structure on which the magnetic orders were first compared, the lowest one's relaxation strains the crystal by up to 2.7% and shifts atoms by up to 0.06 Å."]}, "run_times": {"this_property": ["r²SCAN single point with electric field gradients, 2 runs (12 atoms, spin-polarised): 54 s (480 k-points) and 56 s (1,008 k-points) on 16 vCPUs (Intel Xeon).", "r²SCAN single point (12 atoms, 480 k-points, spin-polarised): 29 s on 16 vCPUs (Intel Xeon).", "Together these used 37 vCPU-minutes."]}}